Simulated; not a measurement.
{"material": "amorphous Sn₆₁Ga₁₈In₁₂Zn₉ oxide", "nominal_atomic_percent": {"Ga": 6.52, "In": 4.35, "O": 63.77, "Sn": 22.1, "Zn": 3.26}, "how_its_cells_were_made": "The learned potential PET-MAD-S 1.6 cooled 6 melts of about 99 atoms (starting temperature 3400 to 3600 K) at 74 to 79 K/ps, with its pressure corrected to DFT's, to 45% of their starting temperature, and then to 300 K in a few ps. VASP, in r²SCAN+rVV10 without spin, then relaxed each glass's atoms and volume at 0 K. Springs kept the hot anions from pairing. So fast a quench leaves more disorder than a real glass has, and the composition may really crystallise or unmix.", "cell": "Number 6 of 6. One cell's values scatter about the glass's.", "atoms_in_the_cell": {"Ga": 6, "In": 4, "O": 63, "Sn": 22, "Zn": 4}, "structure": {"method": "A learned potential's quench, last relaxed in r²SCAN+rVV10 by our DFT code.", "cubic_cell_side_angstrom": 10.713, "positions_angstrom": {"Ga": [[5.19, 7.38, 0.89], [6.0, 2.84, 1.81], [1.77, 1.48, 4.16], [6.34, 0.55, 7.74], [8.4, 8.84, 8.97], [3.56, 1.95, 10.3]], "In": [[0.6, 4.2, 5.2], [2.4, 5.7, 7.36], [10.57, 1.53, 10.02], [4.69, 10.38, 2.59]], "O": [[3.79, 2.88, 6.44], [0.14, 8.69, 2.01], [10.03, 8.97, 8.21], [7.76, 10.33, 2.16], [8.26, 1.61, 10.48], [0.47, 2.08, 5.44], [0.48, 10.25, 10.52], [2.33, 0.58, 6.07], [0.98, 0.29, 3.04], [4.9, 3.43, 3.2], [9.0, 4.13, 6.08], [2.06, 3.35, 3.79], [9.26, 6.66, 2.14], [8.65, 1.54, 4.57], [4.76, 8.81, 8.17], [10.21, 5.98, 7.98], [1.61, 7.73, 7.62], [8.79, 8.93, 3.97], [5.64, 1.16, 1.16], [3.69, 8.22, 5.65], [6.27, 3.25, 5.59], [6.1, 3.95, 0.3], [7.73, 3.18, 2.49], [5.33, 9.23, 0.61], [3.09, 8.92, 2.72], [5.94, 9.02, 4.07], [6.08, 0.99, 3.77], [2.45, 10.04, 8.47], [10.59, 1.93, 1.31], [4.3, 3.39, 9.09], [0.57, 4.72, 0.88], [9.85, 4.31, 3.62], [10.59, 1.24, 7.92], [8.6, 4.7, 0.43], [9.77, 3.49, 9.28], [1.27, 3.92, 7.23], [4.49, 5.53, 7.43], [6.59, 6.7, 6.15], [9.32, 6.96, 5.76], [7.1, 10.18, 9.02], [0.85, 8.1, 4.61], [10.45, 10.02, 5.81], [2.25, 5.45, 9.44], [7.4, 5.5, 3.88], [6.59, 7.22, 2.08], [6.78, 2.31, 8.16], [7.76, 10.7, 6.44], [1.82, 5.88, 5.43], [1.94, 2.03, 9.37], [3.38, 3.41, 0.87], [5.08, 0.38, 6.4], [0.12, 7.12, 10.35], [7.64, 7.32, 8.38], [7.01, 4.82, 8.28], [2.58, 8.5, 10.71], [5.19, 6.61, 9.88], [4.76, 0.76, 9.29], [4.29, 6.15, 3.97], [3.18, 0.35, 0.73], [8.31, 9.0, 0.07], [4.13, 5.92, 1.33], [1.89, 6.06, 2.78], [3.52, 0.97, 3.77]], "Sn": [[1.78, 2.02, 7.37], [3.26, 4.55, 2.68], [9.59, 0.99, 6.27], [7.96, 3.52, 4.46], [8.8, 8.59, 1.94], [6.06, 7.01, 4.21], [0.18, 5.17, 9.67], [9.81, 3.62, 1.7], [2.63, 7.37, 4.15], [3.93, 9.78, 9.89], [8.43, 5.78, 7.13], [1.01, 8.65, 9.37], [7.1, 0.06, 0.29], [3.52, 9.82, 6.74], [7.72, 3.43, 9.74], [7.46, 10.42, 4.34], [4.04, 4.9, 10.32], [5.69, 7.06, 7.95], [1.66, 9.91, 1.48], [5.41, 3.67, 7.43], [0.04, 8.13, 6.44], [4.77, 2.02, 4.88]], "Zn": [[10.69, 9.67, 3.91], [7.51, 5.54, 1.76], [0.56, 6.68, 1.53], [9.32, 6.34, 4.0]]}}, "density": {"method": "The volume that VASP's r²SCAN+rVV10 gave after the learned potential's quench.", "known_error": "It was 4% from the measured density (root mean square) in 45 oxide glasses and dense films.", "g_per_cm3": 6.43}, "thermal_conductivity": {"method": "Calculated by the harmonic theory of Allen and Feldman, in r²SCAN+rVV10 without spin, by our plane-wave PAW DFT code. That relaxed the cell's atoms again at its volume, to 0.003 eV/Å, and found its force constants by perturbation theory, at 500 eV and Γ. They were interpolated to 4×4×4 wavevectors, with the long-ranged forces of the Born charges. A mode's diffusivity sums its couplings to the others by the heat flux, and we gave that sum's delta function a Gaussian's standard deviation of 1.1 meV, which is four spacings of the lower half of the modes. The modes have Bose–Einstein statistics, and the structure is frozen at every temperature. Anharmonicity, the long free paths of sound waves, any electrons' heat and a film's interfaces are left out.", "known_error": "It usually reads low, and it failed its check on films. For about 55 bulk oxide glasses at room temperature, it gave a median 0.8 of the measured value, and 0.65 to 1.1 for eight in ten. About a quarter of those were measured as diffusivities, which we multiplied by our own heat capacities. For 19 oxide and nitride films the median was 0.8 too, but that range was 0.5 to 1.6, and it predicted the changes between one laboratory's films no better than assuming none. In–Zn and In–Ga–Zn oxides read 0.45 to 0.75, and no oxide of Hf or Zr could be checked. Other temperatures are nearly unchecked, and the cold values can be much lower still, as Si₃N₄'s was at 100 K.", "at_300_k_w_per_m_k": 0.812, "along_x_y_and_z_at_300_k_w_per_m_k": [0.735, 0.78, 0.92], "by_temperature_w_per_m_k": {"100 K": 0.449, "150 K": 0.594, "200 K": 0.693, "250 K": 0.763, "300 K": 0.812, "400 K": 0.872, "500 K": 0.906, "600 K": 0.926}}, "dielectric_response": {"method": "Perturbation theory in r²SCAN+rVV10 by our DFT code, on a shifted 2×2×2 mesh, with the ions' part from the harmonic modes at Γ. One soft mode can dominate that part in a cell.", "known_error": "These weren't themselves checked against measurements. In 356 oxide cells both constants were a median 2% above those of a method in VASP, whose static constant erred by about 25% against measured oxides. That one was 1.6 to 1.8 times too high for five of nine films with much La or Zr, and only 0.4 to 0.6 of the four highest measured constants, those of Nb₂O₅, SrTa₂O₆, LaLuO₃ and a bismuth borate.", "electronic_dielectric_constant": 4.28, "static_dielectric_constant": 15.5, "mean_born_charges_e": {"Ga": 3.14, "In": 3.39, "O": -2.07, "Sn": 4.07, "Zn": 2.16}}, "run_times": ["r²SCAN+rVV10 relaxation, perturbation theory with a field and Allen–Feldman sums in our DFT code (99 atoms): 646 s on 16 vCPUs (AMD EPYC)."]}